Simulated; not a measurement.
{"formula": "NbW4Cr", "space_group": "P4/mmm", "property": "optical response and colour of a metal", "method": {"name": "r²SCAN", "program": "dft", "known_error": "In our tests on 21 metals, its reflectance near 633 nm missed the measured one by 4 percentage points in the median, but by 19 to 28 in copper, TiN and AuAl₂, and in an earlier test by 38 in VN."}, "notes": ["The spectrum is that of independent particles, without local fields or spin–orbit coupling. The free electrons' damping isn't calculated, but taken as 0.1 eV. The transitions between bands are smeared by 0.1 eV, and their lifetimes, which would smooth peaks and dips, are left out.", "A reflectance is a flat surface's at normal incidence, and the colour is that of its mirror reflection in daylight. They and ε are means over polarisations. The film is free-standing and has that mean ε, and the sunlight is AM1.5G. The sphere is far smaller than the wavelength, and a value for a range is a mean over photon energy.", "The lowest plasmon is taken as the first energy at which ε₁ rises through zero with an ε₂ under 2, or under 5 if that zero is sharp.", "The remaining notes are on the crystal's structure and ground state.", "r²SCAN puts the magnetic metals Cr, Fe and Co too low in energy beside many of their compounds, so one that has been made can seem unstable, most of all where that element is among its competing phases."], "values": {"unscreened_plasma_energy_of_free_electrons_eV": 6.65, "least_unscreened_plasma_energy_over_polarisations_eV": 6.16, "polarisation_of_plasmon_and_onset": "across c", "lowest_plasmon_eV": null, "interband_onset_eV": null, "reflectance_percent": {"450 nm": 57, "550 nm": 58, "633 nm": 58, "650 nm": 58}, "permittivity_at_633_nm": {"ε1": 0.16, "ε2": 26}, "interband_ε2": {"0.5 eV": 30, "0.75 eV": 30, "1 eV": 37, "1.25 eV": 40, "1.5 eV": 37, "2 eV": 25, "3 eV": 19, "5 eV": 22}, "colour_CIELAB": {"L*": 81, "a*": -1, "b*": 1, "C*": 1}, "sunlight_absorbed_by_an_opaque_piece_percent": 36, "daylight_through_a_10_nm_film_percent": 16, "width_of_hyperbolic_range_eV": 0.0, "absorption_of_a_small_sphere_in_water_um2_per_um3": {"400 to 700 nm": 11, "700 to 1350 nm": 3.8}, "mean_interband_ε2_from_800_to_2500_nm": 35}, "structure": {"cell": {"a": 3.138, "c": 9.447}, "sites": [["Nb", "1a", 0, 0, 0], ["W", "2g", 0, 0, 0.3429], ["W", "2h", 0.5, 0.5, 0.1761], ["Cr", "1d", 0.5, 0.5, 0.5]], "relaxed_in": "r²SCAN", "starting_structure": "a calculated one from the Alexandria database"}, "ground_state": {"method": "r²SCAN", "program": "dft", "energy_above_hull_meV_per_atom": 106, "magnetic_order": "none"}, "notes_on_the_results": {"notes": ["The free electrons' plasma energy is 6.65 eV (6.9 across c and 6.2 along c). The plasmon is given for light polarised across c, where the crystal conducts best. That polarisation's ε₁ first rises through zero at 1.97 eV, but with an ε₂ of 25 that is too damped to count as a plasmon. That polarisation has no plasmon up to 24 eV.", "Up to 8 eV, the mean ε₂ of the transitions between bands has local peaks of 40 at 1.2 eV and 22 at 4.9 eV. For light polarised across c, the ε₂ of the transitions between bands is already over 1 at 0.3 eV, the lowest energy that is looked at, so no onset is given.", "At 633 nm, by axis, ε is −0.30 + 25i across c and 1.1 + 27i along c.", "The absorption of a small sphere of it in water has no strong, clear peak between 0.5 and 5 eV, but rises to 24 μm² per μm³ by 5 eV. The sphere's plasmon needs ε₁ near −3.5 and a small ε₂.", "From 2.87 eV to 3.62 eV, ε₁ is negative for one polarisation and positive for another, and that is the widest of several such stretches. But to count as hyperbolic it has to be larger in size than ε₂ in both, and no such range is 0.05 eV wide. Within that stretch it comes nearest at 3.43 eV, where ε is −1.6 + 17i across c and 1.7 + 18i along c."]}, "run_times": {"this_property": ["r²SCAN single point with independent-particle optics (6 atoms, 588 k-points, 147-point k-mesh for the optics, 102 bands, k·p interpolation between the k-points): 2.0 min on 4 vCPUs (Intel Xeon)."]}}